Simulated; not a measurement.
{"formula": "C16H14Cl2N4OZn", "space_group": "P-1", "property": "refractive index and optical absorption", "method": {"name": "r²SCAN+rVV10 by independent particles, moved to HSE06's gap, without excitons, local fields, phonons or spin–orbit coupling", "program": "dft", "known_error": "In our tests on three crystals of molecules or rare-gas atoms the refractive index was 6 to 9% too high, partly because their relaxed cells are denser than the measured ones."}, "notes": ["The onsets rest on HSE06's gap, which is too narrow in such crystals, and leave out excitons, which lower a real edge and so take back much of that error, or reverse it. In our two tests, that gap lay 0.3 and 0.4 eV above the measured edge of absorption.", "Coordinates of k are in the reciprocal axes of the conventional cell.", "The remaining notes are on the crystal's structure and ground state.", "In a crystal of molecules, the gap in r²SCAN+rVV10 was typically 35 to 45% narrower than by G₀W₀ in our tests."], "structure": {"cell": {"a": 8.149, "b": 8.918, "c": 11.729, "alpha": 96.39, "beta": 96.25, "gamma": 103.82}, "sites": [["Zn", "2i", 0.1792, 0.1468, 0.1441], ["C", "2i", 0.1003, 0.6415, 0.2618], ["C", "2i", 0.1612, 0.5842, 0.3389], ["C", "2i", 0.2351, 0.5156, 0.4321], ["C", "2i", 0.2362, 0.0366, 0.4979], ["C", "2i", 0.2976, 0.1611, 0.5861], ["C", "2i", 0.3109, 0.8678, 0.0548], ["C", "2i", 0.3146, 0.5947, 0.7853], ["C", "2i", 0.3183, 0.031, 0.4001], ["C", "2i", 0.3785, 0.4849, 0.8373], ["C", "2i", 0.4291, 0.0777, 0.8493], ["C", "2i", 0.4439, 0.4602, 0.1523], ["C", "2i", 0.4462, 0.275, 0.5811], ["C", "2i", 0.449, 0.8474, 0.7154], ["C", "2i", 0.4609, 0.1476, 0.3904], ["C", "2i", 0.463, 0.8213, 0.0611], ["C", "2i", 0.4707, 0.7328, 0.5158], ["O", "2i", 0.3232, 0.6299, 0.5291], ["N", "2i", 0.3227, 0.9884, 0.1365], ["N", "2i", 0.4011, 0.3262, 0.1958], ["N", "2i", 0.4496, 0.7056, 0.767], ["N", "2i", 0.4832, 0.0195, 0.1951], ["H", "2i", 0.0461, 0.6918, 0.193], ["H", "2i", 0.1355, 0.4364, 0.4673], ["H", "2i", 0.1239, 0.9455, 0.5037], ["H", "2i", 0.1859, 0.6024, 0.7593], ["H", "2i", 0.1937, 0.8223, -0.0041], ["H", "2i", 0.2302, 0.1702, 0.6603], ["H", "2i", 0.2692, 0.9347, 0.3308], ["H", "2i", 0.3194, 0.4464, 0.4002], ["H", "2i", 0.3059, 0.3807, 0.8648], ["H", "2i", 0.2965, 0.0635, 0.8169], ["H", "2i", 0.3143, 0.8437, 0.6922], ["H", "2i", 0.3446, 0.509, 0.1156], ["H", "2i", 0.4926, 0.7287, 0.0069], ["H", "2i", 0.4959, 0.3677, 0.6529], ["Cl", "2i", 0.0085, 0.8369, 0.7354], ["Cl", "2i", 0.1066, 0.1896, 0.9625]], "relaxed_in": "r²SCAN+rVV10", "starting_structure": "a measured one from the Crystallography Open Database"}, "values": {"refractive_index_at_long_wavelengths": 1.75, "electronic_permittivity": 3.05, "refractive_index_at_589_nm": 1.78, "refractive_index_at_589_nm_by_polarisation": {"at 22° from b": 1.74, "at 10° from c": 1.78, "at 39° from a": 1.82}, "birefringence_at_long_wavelengths": 0.074, "birefringence_at_589_nm": 0.083, "abbe_number": 30, "onset_of_direct_absorption_at_1_per_μm_eV": 4.93, "onset_above_band_gap_eV": 0.46, "onset_of_direct_absorption_at_10_per_μm_eV": 5.01, "direct_absorption_at_589_nm_per_μm": 0, "efficiency_of_an_ideal_solar_cell_0.5_μm_thick_by_direct_absorption_percent": 0.0}, "ground_state": {"method": "r²SCAN+rVV10", "program": "dft", "energy_above_hull_meV_per_atom": 321, "magnetic_order": "none"}, "notes_on_the_results": {"notes": ["Every transition is moved up by 0.83 eV, which makes the least direct gap 4.47 eV, as in HSE06. That is also its band gap.", "The transition across r²SCAN+rVV10's least direct gap, at the zone-boundary point k = (0.5, −0.5, 0), is weak: its Kane energy 2|p|²/m is 0.06 eV, as a mean over polarisations. The first transition at that point whose mean Kane energy is 1 eV or more lies 1.10 eV higher.", "Direct absorption that is under 1 per μm, but can still matter in a thick piece, begins at the least direct gap of 4.47 eV.", "Some polarisation reaches 1 per μm at 4.50 eV, and at 5.31 eV all of them do, a spread of 0.81 eV. The first polarisation lies at 41° from a and the last at 43° from a, 11° apart. In between, the strongest absorption falls back to 0.70 per μm, at 4.67 eV.", "Up to 11 eV, the mean ε₂, smoothed by 0.1 eV, has peaks of 3.7 at 5.8 eV and 2.9 at 7.7 eV."]}, "run_times": {"this_property": ["HSE06 single point with band energies (76 atoms, 8 k-points, bands at 4 k-points): 49 s on 32 vCPUs (Intel Xeon).", "r²SCAN+rVV10 single point with independent-particle optics (76 atoms, 24 k-points, 321 bands, k·p interpolation between the k-points): 1.8 min on 16 vCPUs (Intel Xeon).", "r²SCAN+rVV10 single point with independent-particle optics (76 atoms, 24 k-points, 1 k-point for the optics, 117 empty bands): 66 s on 16 vCPUs (Intel Xeon).", "Together these used 72 vCPU-minutes."]}}